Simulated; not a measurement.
{"formula": "Ba4Au3", "space_group": "C2/m", "property": "relaxed structure and formation energy", "method": {"name": "r²SCAN", "program": "our DFT code", "known_error": "On alloys and other crystals with few anions or none in our tests, it missed measured formation enthalpies by 0.05 eV per atom and volumes by 1.5% on average. Its competing phases and elements may have used any of our builds. Put on one zero, their energies agreed within 0.13 meV per atom in nine of ten, but about one magnetic run in fifty ended in another state."}, "notes": ["A learned potential took the relaxation's first steps, and DFT finished it. No distortion of lower symmetry was looked for, except any that an order of spins or orbitals brings, so the crystal may be unstable against one.", "The values with spin–orbit coupling rest on a further run, with no atom moved. All the others leave it out. In our tests on six compounds, our DFT code and VASP differed by 0.01 eV per atom on average in the coupling's effect on the formation energy.", "The hull is built from a list of measured and predicted phases of these elements, in the same method. Most of those were relaxed by a learned potential and then loosely by DFT, which in a few left the potential's cell as it was.", "In our tests the cohesive energies of 22 transition metals missed by 0.4 eV per atom on average, and a compound carries its elements' errors in proportion.", "The states at the Fermi level are averaged over about 0.1 eV.", "A label such as Ba1 counts that element's sites, in the structure's order.", "The formation energy is relative to bcc Ba and fcc Au.", "Our list of phases has no other structure of this formula, so none was compared."], "structure": {"cell": {"a": 17.268, "b": 4.778, "c": 8.174, "beta": 118.41}, "sites": [["Ba", "4i", 0.131, 0, 0.4592], ["Ba", "4i", 0.3729, 0, 0.0338], ["Au", "2a", 0, 0, 0], ["Au", "4i", 0.2534, 0, 0.2525]], "relaxed_in": "r²SCAN", "before_relaxation": {"source": "a calculated one from the Alexandria database", "space_group": "C2/m", "cell": {"a": 17.328, "b": 4.829, "c": 8.277, "beta": 118.51}, "sites": [["Ba", "4i", 0.1301, 0, 0.4586], ["Ba", "4i", 0.3723, 0, 0.0323], ["Au", "2a", 0, 0, 0], ["Au", "4i", 0.2543, 0, 0.2544]]}}, "values": {"formation_energy_eV_per_atom": -0.672, "energy_above_hull_meV_per_atom": 23, "cohesive_energy_eV_per_atom": 3.3, "band_gap_eV": 0.0, "states_at_fermi_level_per_eV_per_atom": 0.66, "unenhanced_sommerfeld_coefficient_mJ_per_K2_per_mol_of_atoms": 1.55, "density_g_per_cm3": 6.38, "volume_Å3_per_atom": 42.37, "magnetic_order": "none", "formation_energy_with_spin_orbit_eV_per_atom": -0.66, "band_gap_with_spin_orbit_eV": 0.0, "states_at_fermi_level_with_spin_orbit_per_eV_per_atom": 0.75, "dimensions_of_bonding": 3, "is_polar": false, "nearest_neighbours_Å": {"Ba–Au": 3.27}, "neighbours": {"Ba1": "4 Au (1 at 3.27, 2 at 3.28 and 1 at 3.34 Å)", "Ba2": "5 Au (1 at 3.31, 2 at 3.33 and 2 at 3.34 Å)", "Au1": "6 Ba at 3.34 Å [octahedron]", "Au2": "6 Ba at 3.27 to 3.33 Å [octahedron, angles 87 to 94°]"}, "shortest_distances_of_other_pairs_Å": {"Au–Au": 3.85}, "lowest_mixture_of_other_formulas": [{"formula": "Ba3Au2", "space_group": "R-3", "share_of_atoms": 0.714, "formation_energy_eV_per_atom": -0.657, "structure_is_from": "the Materials Project"}, {"formula": "BaAu", "space_group": "Pnma", "share_of_atoms": 0.286, "formation_energy_eV_per_atom": -0.789, "structure_is_from": "the Materials Project"}], "energy_above_that_mixture_meV_per_atom": 23}, "notes_on_the_results": {"notes": ["The relaxed crystal is itself among the listed phases, one from Alexandria.", "No lower state came from starting with parallel or opposed spins."]}, "run_times": {"relaxation_and_ground_state": ["The learned potential PET-MAD, first guess at the structure, which DFT may not use (7 atoms): 13 s on 4 vCPUs (AMD EPYC).", "Our DFT code, r²SCAN single point, 9 runs (7 atoms): from 10 s (120 k-points, light settings) to 33 s (120 k-points, spin-polarised, light settings) on 4 vCPUs (AMD EPYC), summing to 3.4 min.", "Our DFT code, r²SCAN single point, 2 runs (14 atoms, 64 k-points, spin-polarised, light settings): 19 s each on 16 vCPUs (AMD EPYC).", "Our DFT code, r²SCAN relaxation, 2 runs (7 atoms): 12 s (135 k-points, 5 steps) and 26 s (288 k-points, 4 steps) on 16 vCPUs (AMD EPYC).", "Our DFT code, r²SCAN single point with band energies (7 atoms, 160 k-points, bands at 214 k-points): 18 s on 16 vCPUs (AMD EPYC).", "Our DFT code, r²SCAN single point with density of states (7 atoms, 72 k-points, 576-point k-mesh for the density of states): 12 s on 16 vCPUs (AMD EPYC).", "Our DFT code, r²SCAN+SOC single point with density of states (7 atoms, 72 k-points, 576-point k-mesh for the density of states): 36 s on 16 vCPUs (AMD EPYC).", "Together these used 52 vCPU-minutes."]}}